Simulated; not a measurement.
{"material": "amorphous SiO₂/largely crystalline HfO₂ with an oxide layer of B", "family": "dipole layers between amorphous silica and largely crystalline hafnia", "design": {"dopant": "B", "codopant": null, "share": 50}, "added_cations_1e14_per_cm2": {"B": 7.26}, "method": "Learned potentials made this structure. NEP89 quenched the two films, and PET-MAD relaxed them, and then, with every mass set to 25 u, melted the middle of the stack at 5000 K, held it at 3200 K for 4.5 ps, cooled it to 1400 K in 9 ps and then to 100 K, and relaxed it. r²SCAN at 500 eV (PAW, Γ point, dipole correction) then relaxed it for up to 12 steps, towards 0.12 eV/Å. Atoms tagged 0 stayed where the potentials put them, and those tagged 2 moved as one body. A threshold shift is the vacuum step of a blank, which is the same stack with a layer of HfO₂, less this stack's.", "check_against_measurements": "This method missed its check: for six elements, differences between mean shifts were 0.32 V off, where 0.25 was allowed and predicting no change gives 0.44. That supports a large change's direction, and not its size. The other quantities are unchecked. No measured shift was compared for B.", "limits": "There is no silicon channel, gate metal or fixed charge, and the layer was put at the interface by hand. The potentials have no explicit long-range electrostatics. PET-MAD's energies favour large dipoles more than r²SCAN's do, so it probably exaggerates differences between layers. The slab's free faces can set its gap.", "note": "This is one small glass. Its step scatters by about 0.8 V from glass to glass, so only the mean of many is a prediction. A state's shares are as the DFT code divides it among the atoms, and another division would give other shares.", "caution": "Some of these results are doubtful; see the notes after them.", "zero_of_the_shifts": "The blank only adds HfO₂ to HfO₂, which should shift nothing, yet its vacuum step lies 0.26 ± 0.05 V from that of the stack with no layer, for an unknown cause. So the zero of these shifts is unsure by about that much, and those from the blank were mostly more negative than the measured ones. This layer's mean shift is negative from the blank and positive from the stack with no layer, so the calculation doesn't show which way it moves a threshold.", "threshold_shift_of_all_cells_V": {"mean": -0.07, "standard_error": 0.08, "cells": 127, "mean_from_the_stack_with_no_layer": 0.189}, "r2SCAN": {"vacuum_step_hafnia_less_silica_eV": -1.285, "slab_gap_eV": 4.319, "highest_filled_state_shares": {"Si": 0.01, "O": 0.95, "Hf": 0.03, "B": 0.02}, "lowest_empty_state_shares": {"Si": 0.0, "O": 0.39, "Hf": 0.61, "B": 0.0}, "threshold_shift_V": -1.019, "largest_force_left_eV_per_angstrom": 0.056, "dopants": {"B": {"effective_coordination_number": 2.98, "oxygen_bond_angstrom": 1.368, "share_of_its_oxygens_on_Si": 0.33, "share_of_its_oxygens_on_Hf": 0.57}}, "Si_O_Si_bridges": 43, "oxygens_on_one_Si": 10, "O_O_bonds": 0}, "structure_from_the_learned_potentials": {"cell_angstrom": [10.5, 10.5, 29.0], "elements": "Si O Si Si Si O O Si O O Si O O O O O Si O Si O O O O Si O Si Si O O O O Si O O O Si Si Si O O O Si Si Si Si O Si O O O O O O Si O O Si O O O O O O O O O Si O O Si O O Hf Hf O O O O Hf O Hf O O O O O O O Hf O O O O Hf Hf O O O Hf Hf O O Hf Hf O O O Hf O O O O O O O Hf Hf O Hf O O O O O O O O Hf O Hf O Hf Hf O O Hf O Hf O Hf O Hf Hf O B O O O B O O B O O B O O B B O B O B O", "tags": "00010100000110000111010101100011010000111011011010101100001101001110101121222121112211121121222212212221221122112221221111221112121121122122111111111111111111111111", "positions_angstrom": [[4.517, 4.554, 6.432], [3.075, 4.313, 7.126], [4.161, 9.939, 6.449], [6.924, 6.739, 11.075], [8.043, 7.101, 6.515], [4.167, 0.274, 10.443], [4.951, 3.144, 5.776], [3.866, 0.668, 8.93], [1.1, 3.578, 8.792], [8.564, 9.489, 8.881], [5.426, 1.963, 6.793], [10.132, 8.964, 15.712], [6.295, 2.092, 15.092], [9.339, 2.092, 8.52], [1.422, 2.11, 6.685], [8.844, 5.83, 5.918], [1.598, 0.598, 7.266], [1.996, 9.094, 14.559], [3.93, 0.123, 12.031], [6.827, 8.296, 10.593], [9.036, 8.365, 6.577], [1.378, 4.91, 12.191], [6.899, 2.22, 7.358], [5.444, 5.14, 13.293], [2.257, 0.732, 8.744], [2.61, 5.308, 13.169], [7.952, 9.46, 10.369], [7.51, 6.721, 8.012], [4.508, 1.939, 8.147], [8.569, 0.456, 6.624], [9.177, 9.117, 11.385], [9.212, 7.832, 12.357], [5.689, 4.797, 7.539], [0.678, 2.351, 12.44], [2.621, 10.382, 6.23], [6.006, 6.187, 8.311], [9.541, 4.578, 6.634], [8.461, 1.982, 7.139], [2.812, 6.912, 13.318], [6.118, 5.922, 9.912], [0.11, 7.958, 13.171], [9.264, 9.726, 7.413], [1.314, 1.218, 13.352], [0.127, 3.833, 12.211], [1.624, 3.633, 7.239], [0.148, 0.113, 13.645], [0.414, 9.155, 14.29], [5.227, 0.574, 5.978], [2.331, 4.709, 14.651], [0.638, 4.596, 6.375], [9.869, 3.749, 10.75], [5.017, 7.252, 7.591], [6.901, 8.51, 15.395], [3.282, 8.328, 13.921], [9.304, 4.631, 8.268], [4.519, 5.859, 5.441], [5.155, 7.275, 5.964], [0.322, 10.137, 7.458], [6.136, 6.332, 12.421], [4.0, 9.129, 12.692], [6.736, 7.377, 5.58], [9.728, 4.186, 13.502], [4.384, 8.617, 5.543], [4.37, 9.854, 8.089], [8.547, 6.598, 11.499], [7.272, 0.331, 10.924], [6.739, 0.641, 12.433], [8.979, 3.137, 6.117], [1.965, 8.035, 17.826], [10.008, 3.449, 9.152], [2.482, 0.652, 12.4], [7.529, 1.869, 13.089], [3.67, 2.987, 22.038], [0.052, 3.601, 17.834], [8.914, 1.576, 21.553], [3.672, 1.614, 23.513], [1.923, 4.105, 21.736], [1.965, 1.715, 14.73], [0.172, 2.99, 22.034], [7.101, 2.807, 19.835], [9.042, 1.242, 19.468], [9.168, 2.142, 17.78], [5.419, 1.576, 21.552], [3.668, 6.874, 23.484], [2.973, 4.988, 16.891], [0.182, 7.961, 19.885], [8.678, 9.767, 18.472], [1.926, 9.361, 21.724], [5.366, 6.969, 19.377], [5.875, 2.355, 17.542], [7.171, 4.435, 23.557], [7.289, 6.581, 17.016], [3.667, 4.432, 23.559], [0.174, 8.244, 22.005], [5.419, 5.583, 23.122], [8.919, 4.102, 21.742], [3.89, 0.222, 18.769], [3.677, 9.67, 23.543], [8.924, 0.32, 23.13], [1.933, 6.822, 19.441], [5.419, 4.102, 21.747], [0.173, 4.435, 23.551], [7.174, 8.241, 22.009], [5.34, 1.52, 19.373], [0.17, 6.874, 23.477], [5.416, 6.83, 21.53], [3.716, 2.567, 19.918], [5.578, 7.055, 16.146], [5.428, 9.359, 21.728], [1.923, 6.834, 21.526], [6.953, 0.182, 19.606], [10.408, 3.866, 15.844], [7.168, 1.616, 23.514], [0.175, 9.672, 23.543], [0.173, 1.616, 23.504], [0.213, 9.188, 18.093], [3.675, 8.242, 22.006], [7.168, 6.875, 23.485], [6.995, 4.207, 18.291], [3.676, 7.942, 19.998], [7.027, 5.755, 19.641], [6.418, 3.873, 13.416], [8.915, 6.831, 21.527], [7.178, 9.671, 23.548], [5.208, 5.408, 17.67], [0.52, 5.428, 19.128], [0.114, 2.662, 19.902], [1.922, 5.583, 23.115], [9.618, 7.417, 17.721], [7.168, 2.988, 22.04], [9.506, 5.88, 15.071], [9.119, 6.396, 19.373], [8.92, 5.582, 23.117], [1.633, 0.012, 17.521], [7.185, 8.272, 19.712], [5.426, 0.32, 23.132], [1.927, 1.578, 21.551], [8.739, 7.375, 15.929], [8.923, 9.36, 21.725], [1.926, 0.32, 23.129], [4.933, 8.146, 17.754], [1.99, 1.384, 19.261], [3.38, 9.584, 17.12], [5.16, 5.746, 14.75], [7.246, 8.826, 14.114], [5.168, 1.022, 12.559], [7.125, 3.89, 16.32], [3.625, 3.009, 15.775], [3.855, 5.174, 17.895], [0.27, 0.14, 19.57], [3.738, 0.627, 15.912], [3.118, 1.747, 15.484], [8.874, 4.717, 18.324], [4.023, 4.715, 12.617], [6.402, 2.756, 16.28], [8.225, 7.953, 13.686], [4.135, 8.317, 15.31], [9.9, 4.59, 14.829], [7.556, 9.516, 19.218], [1.792, 2.68, 17.878], [6.746, 2.657, 13.913], [6.836, 9.824, 13.364], [2.985, 4.207, 15.728], [3.544, 5.531, 19.168]]}, "structure_after_r2SCAN": {"cell_angstrom": [10.5, 10.5, 29.0], "elements": "Si O Si Si Si O O Si O O Si O O O O O Si O Si O O O O Si O Si Si O O O O Si O O O Si Si Si O O O Si Si Si Si O Si O O O O O O Si O O Si O O O O O O O O O Si O O Si O O Hf Hf O O O O Hf O Hf O O O O O O O Hf O O O O Hf Hf O O O Hf Hf O O Hf Hf O O O Hf O O O O O O O Hf Hf O Hf O O O O O O O O Hf O Hf O Hf Hf O O Hf O Hf O Hf O Hf Hf O B O O O B O O B O O B O O B B O B O B O", "tags": "00010100000110000111010101100011010000111011011010101100001101001110101121222121112211121121222212212221221122112221221111221112121121122122111111111111111111111111", "positions_angstrom": [[4.517, 4.554, 6.432], [3.075, 4.313, 7.126], [4.161, 9.939, 6.449], [6.889, 6.804, 11.044], [8.043, 7.101, 6.515], [4.183, 0.274, 10.426], [4.951, 3.144, 5.776], [3.866, 0.668, 8.93], [1.1, 3.578, 8.792], [8.564, 9.489, 8.881], [5.426, 1.963, 6.793], [10.079, 9.074, 15.574], [6.292, 2.194, 14.928], [9.339, 2.092, 8.52], [1.422, 2.11, 6.685], [8.844, 5.83, 5.918], [1.598, 0.598, 7.266], [1.958, 9.154, 14.444], [3.942, 0.19, 12.008], [6.778, 8.356, 10.556], [9.036, 8.365, 6.577], [1.331, 5.005, 12.068], [6.899, 2.22, 7.358], [5.391, 5.216, 13.19], [2.257, 0.732, 8.744], [2.581, 5.383, 13.028], [7.907, 9.516, 10.337], [7.51, 6.721, 8.012], [4.508, 1.939, 8.147], [8.569, 0.456, 6.624], [9.122, 9.192, 11.361], [9.178, 7.883, 12.288], [5.689, 4.797, 7.539], [0.714, 2.443, 12.354], [2.621, 10.382, 6.23], [6.006, 6.187, 8.311], [9.541, 4.578, 6.634], [8.461, 1.982, 7.139], [2.777, 6.986, 13.173], [6.097, 5.947, 9.909], [0.079, 8.008, 13.084], [9.264, 9.726, 7.413], [1.297, 1.289, 13.27], [0.11, 3.903, 12.148], [1.624, 3.633, 7.239], [0.124, 0.18, 13.501], [0.38, 9.233, 14.165], [5.227, 0.574, 5.978], [2.304, 4.754, 14.491], [0.638, 4.596, 6.375], [9.815, 3.777, 10.722], [5.017, 7.252, 7.591], [6.823, 8.594, 15.274], [3.242, 8.381, 13.818], [9.304, 4.631, 8.268], [4.519, 5.859, 5.441], [5.155, 7.275, 5.964], [0.322, 10.137, 7.458], [6.091, 6.458, 12.397], [4.025, 9.197, 12.649], [6.736, 7.377, 5.58], [9.705, 4.254, 13.426], [4.384, 8.617, 5.543], [4.37, 9.854, 8.089], [8.514, 6.653, 11.432], [7.222, 0.406, 10.82], [6.74, 0.753, 12.338], [8.979, 3.137, 6.117], [1.908, 8.145, 17.638], [10.008, 3.449, 9.152], [2.494, 0.716, 12.36], [7.547, 1.995, 12.934], [3.62, 3.127, 21.86], [0.022, 3.74, 17.739], [8.864, 1.716, 21.374], [3.622, 1.755, 23.334], [1.873, 4.245, 21.557], [1.9, 1.77, 14.67], [0.122, 3.13, 21.855], [7.06, 2.935, 19.668], [8.97, 1.372, 19.295], [9.096, 2.304, 17.635], [5.369, 1.716, 21.374], [3.618, 7.014, 23.305], [2.938, 5.064, 16.727], [0.14, 8.108, 19.705], [8.623, 9.897, 18.291], [1.875, 9.501, 21.546], [5.312, 7.065, 19.224], [5.852, 2.471, 17.369], [7.121, 4.575, 23.378], [7.256, 6.633, 16.85], [3.617, 4.572, 23.38], [0.124, 8.385, 21.826], [5.369, 5.723, 22.943], [8.869, 4.242, 21.563], [3.874, 0.339, 18.603], [3.627, 9.811, 23.364], [8.874, 0.46, 22.951], [1.878, 6.961, 19.27], [5.369, 4.243, 21.568], [0.123, 4.575, 23.372], [7.124, 8.381, 21.83], [5.3, 1.658, 19.2], [0.12, 7.015, 23.298], [5.366, 6.97, 21.352], [3.675, 2.698, 19.736], [5.53, 7.111, 16.014], [5.378, 9.499, 21.548], [1.873, 6.974, 21.347], [6.887, 0.298, 19.421], [10.411, 3.99, 15.752], [7.118, 1.757, 23.335], [0.125, 9.812, 23.364], [0.123, 1.756, 23.325], [0.16, 9.326, 17.913], [3.625, 8.382, 21.827], [7.118, 7.015, 23.306], [6.98, 4.328, 18.108], [3.621, 8.072, 19.815], [6.981, 5.87, 19.477], [6.397, 3.974, 13.252], [8.865, 6.971, 21.348], [7.127, 9.812, 23.369], [5.158, 5.49, 17.534], [0.468, 5.559, 18.995], [0.054, 2.793, 19.735], [1.872, 5.723, 22.936], [9.568, 7.545, 17.568], [7.118, 3.128, 21.861], [9.511, 5.992, 14.947], [9.057, 6.534, 19.216], [8.87, 5.722, 22.938], [1.623, 0.117, 17.368], [7.147, 8.395, 19.534], [5.376, 0.46, 22.952], [1.877, 1.718, 21.372], [8.694, 7.463, 15.793], [8.873, 9.5, 21.546], [1.876, 0.461, 22.95], [4.909, 8.228, 17.605], [1.961, 1.491, 19.09], [3.352, 9.668, 16.983], [5.06, 5.769, 14.656], [7.218, 8.92, 14.014], [5.17, 1.118, 12.503], [7.083, 4.015, 16.135], [3.603, 3.073, 15.63], [3.801, 5.256, 17.745], [0.212, 0.282, 19.381], [3.734, 0.684, 15.746], [3.092, 1.81, 15.36], [8.839, 4.871, 18.15], [3.992, 4.799, 12.463], [6.377, 2.87, 16.111], [8.178, 8.015, 13.598], [4.077, 8.348, 15.204], [9.894, 4.693, 14.736], [7.501, 9.64, 19.035], [1.754, 2.782, 17.721], [6.75, 2.769, 13.759], [6.892, 9.951, 13.272], [2.958, 4.27, 15.577], [3.47, 5.644, 19.004]]}, "notes_on_the_results": {"known_limit": "The melt's height was fixed by an assumed volume for each oxide, mostly near its crystal's, so the added thickness largely repeats that input, and says little about which volumes suit a glass. Also, the blank's own HfO₂ opens about two Si–O–Si bridges a cell, and leaves about four more oxygens on one Si, so a gain in bridges against the blank needn't mean that a layer makes any. "}, "run_times": ["melt and quench of 2 cells with the learned potential PET-MAD, 64 runs (164 atoms): 2,351 to 4,803 s each on 4 vCPUs (AMD EPYC, Intel Xeon).", "r²SCAN relaxation, 128 runs (164 atoms): 96 to 655 s each on 16 vCPUs (AMD EPYC, Intel Xeon).", "HSE06 single point, 4 runs (164 atoms): 414 to 902 s each on 16 vCPUs (AMD EPYC, Intel Xeon)."]}